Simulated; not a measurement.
{"subject": "A step of wet etching: the Si–O bond of Si(OH)–O at a corner of the cube Si₈O₁₂, whose other corners bear H, attacked in water by HF, with 3 further water molecules", "context": "The cluster is a free molecule that stands for one site of SiO₂, with no lattice to hold it. The etchant is met in dilute HF. Clusters and etchants are crossed systematically, so this needn't be a workable etch, and one step's rate isn't a film's etch rate.", "cluster_smiles": "O[Si:1]12O[SiH]3O[SiH]4O[SiH]5O[SiH](O3)O[SiH](O[SiH](O5)O[SiH](O4)O1)[O:2]2", "etchant_smiles": "[FH:3]", "numbered_atoms": "1 is the centre, 2 leaves it, and 3 or an atom like it attacks. Protons on N, O, S and halogens are free to move, so the names are of the starting forms.", "total_charge": 0, "method": {"search": "A learned potential (OrbMol-v2), with a correction for the solvent that we fitted to DFT, searched at random for the complexes, intermediates and saddles, with protons passing directly or by way of the other molecules. It kept only paths on which the named etchant breaks the named bond, though a water may bind the centre too, and which leave the cluster's other bonds whole. So an attack by another of the molecules, on another bond or on a capping group may be faster. Most of that search ran on a quicker network that we taught to copy the potential, which then refined the lowest. All structures are closed shells, so no path by way of radicals, or of the solid's own electrons and holes, was searched.", "structures_and_vibrations": "B3LYP-D4 in PySCF, in a C-PCM continuum of water with SMD's radii (but at least 2 Å for metals), then converged the lowest candidates, followed each saddle downhill to both its ends by relaxations in short steps, and gave the vibrations, by differences of its forces. Its basis is def2-SVP on H to F, and def2-TZVP on heavier atoms without the main groups' f functions, with diffuse functions on N, chalcogens and halogens. Every structure, vibration and energy here is from DFT or beyond. ", "energies": "Final energies are single points by PySCF, in the def2-TZVPD basis with density fitting, in SMD's continuum of water at 25 °C, with SMD18's radii for Br and I and at least 2 Å for each metal. Elements past Kr have def2's scalar-relativistic core potentials, and there is no other relativity, no spin–orbit coupling and no counterpoise correction. The second continuum is C-PCM, with 1.2 times the van der Waals radii (1.32 Å for H, and at least 2.4 Å for metals) and no surface tensions. The values in a vacuum are on the same structures. There most ions with two or more negative charges don't bind their last electrons, which only the basis holds in.", "charges_and_bond_orders": "Charges, Wiberg's bond orders (both in intrinsic atomic orbitals) and frontier levels are ωB97M-V's in SMD. Atoms are numbered by their lines in that point's own structure, and angles are in degrees.", "free_energies": "A free energy adds to each method's energy the zero-point and thermal terms of a rigid rotor and harmonic oscillator, with Grimme's free-rotor entropy for soft modes, at 1 mol/L. Each state is the lowest arrangement that was found for it, with no symmetry number or entropy of conformers, so values are for one bond. Changes of conformer and of hydrogen bonds, the moves of protons away from an intermediate's centre or within the reactants' and products' complexes, and a metal's uptake of water are all taken to be fast.", "barriers_and_rates": "The barrier is the largest rise in free energy along the path, from the separate reactants, their complex, or any intermediate that is reached before that rise's top. B3LYP-D4, with estimated thermal terms, judges which minima off the path are so reached. But where such a minimum seemed deep enough to raise the barrier, and its way in lay within about 30 kJ/mol of that top, ωB97M-V at 25 °C settles it for all methods. Every method's barrier is along the path that is lowest by ωB97M-V, which needn't be its own lowest. Rates are Eyring's, with no tunnelling or recrossing. The continuum is that of pure water at 25 °C at every temperature, which is a rough stand-in for a hot or concentrated bath, and its own entropy is counted in the energy. Bringing molecules together costs a gas's entropy here, so a barrier from the separate reactants probably grows too fast with temperature, by roughly 15 kJ/mol in 100 K, and these rates give no reliable activation energy."}, "known_errors": "These calculations missed their check against measurements, in every method. On 31 measured rates of molecules in water, ωB97M-V's barriers are 13 kJ/mol (17%) off on average, which is over a hundredfold in rate. It orders 49 of 53 clearly different pairs of molecules' rates rightly, but its differences are about as far off as the measured ones are large. Against 19 etch rates of Si, Ge and their compounds, each taken as one site's barrier, it's 27 kJ/mol (30%) off, and orders only 16 of 21 clear pairs rightly, so it doesn't predict selectivities. Its 22 activation energies are 30 kJ/mol (51%) too low on average. No molecule tested an oxidation, fluoride's attack on Si, or any bond of Si or Ge but Si–O, and nothing tested HfO₂, ZrO₂, a low-k film or any III–V compound but AlN. For Si–O bonds, ωB97M-V's barriers are 13 kJ/mol (19%) too high on average for four methylsiloxanes with H₃O⁺ and OH⁻, but 30 (30%) too low against six etch rates of silica. In our own tests, three new searches in place of the one, with an earlier and less thorough way of following them up, moved 102 barriers by 4 kJ/mol (6%) on average, 13 of them by over 10, and by at most 26. Converging and vibrating the structures again in a triple-zeta basis on every atom moved 21 smaller cases' barriers by 1.2 kJ/mol (1.4%) on average, and by at most 4. The forces leave out the grid's response. Adding it, on a finer grid, moved 34 structures' free energies by 0.3 kJ/mol on average (0.4% of a typical barrier), and by at most 3.", "separate_reactants": {"about": "The zero of every level is the cluster alone at 1 mol/L, and the etchant together with its waters at 1 mol/L, each in the continuum.", "cluster": {"centre": "Si2", "centre's_charge": 1.97, "centre's_neighbours": [{"atoms": "Si2–O21", "group": "O(Si), which leaves", "length_ang": 1.622, "bond_order": 0.72, "charge": -1.01, "hydrogen_bonds_accepted": 0}, {"atoms": "Si2–O1", "group": "OH", "length_ang": 1.62, "bond_order": 0.79, "charge": -0.9, "hydrogen_bonds_accepted": 0, "angle_from_the_leaving_atom": 106}, {"atoms": "Si2–O3", "group": "O(Si)", "length_ang": 1.626, "bond_order": 0.71, "charge": -1.01, "hydrogen_bonds_accepted": 0, "angle_from_the_leaving_atom": 110}, {"atoms": "Si2–O20", "group": "O(Si)", "length_ang": 1.626, "bond_order": 0.71, "charge": -1.01, "hydrogen_bonds_accepted": 0, "angle_from_the_leaving_atom": 110}], "highest_filled_eV": -11.339, "lowest_empty_eV": 0.742}, "etchant_with_its_waters": {"molecules": "HF + 3 H₂O", "highest_filled_eV": -11.694}}, "mechanism": "associative: the centre takes a new group, and the bond breaks afterwards", "lowest_path_found": [{"point": "the reactants' complex", "molecules": "Si₈H₈O₁₃ + HF + 3 H₂O", "free_energy_at_25_C_kJ_per_mol": {"ωB97M-V": 24.6, "PBE0-D3(BJ)": 20.0, "r²SCAN-D4": 18.9, "LC-ωPBE-D3(BJ)": 21.7, "ωB97M-V in C-PCM": 27.6}, "energy_without_thermal_terms_by_ωB97M-V_kJ_per_mol": -32.5, "centre": "Si2", "centre's_charge": 1.95, "centre's_neighbours": [{"atoms": "Si2–O21", "group": "O(Si), which leaves", "length_ang": 1.627, "bond_order": 0.72, "charge": -1.01, "hydrogen_bonds_accepted": 0}, {"atoms": "Si2–O1", "group": "OH", "length_ang": 1.619, "bond_order": 0.78, "charge": -0.9, "hydrogen_bonds_accepted": 1, "angle_from_the_leaving_atom": 111}, {"atoms": "Si2–O3", "group": "O(Si)", "length_ang": 1.624, "bond_order": 0.72, "charge": -1.01, "hydrogen_bonds_accepted": 0, "angle_from_the_leaving_atom": 109}, {"atoms": "Si2–O20", "group": "O(Si)", "length_ang": 1.623, "bond_order": 0.72, "charge": -1.01, "hydrogen_bonds_accepted": 0, "angle_from_the_leaving_atom": 108}]}, {"point": "saddle 1", "what": "Between the two ends of its descents, Si2–F22 forms and H35 moves from O25 to O23.", "unstable_mode_per_cm": "203i", "that_mode_mostly_changes": ["O23–H35", "O25–H35"], "free_energy_at_25_C_kJ_per_mol": {"ωB97M-V": 60.1, "PBE0-D3(BJ)": 63.7, "r²SCAN-D4": 52.3, "LC-ωPBE-D3(BJ)": 62.1, "ωB97M-V in C-PCM": 76.7}, "energy_without_thermal_terms_by_ωB97M-V_kJ_per_mol": -1.2, "centre": "Si2", "centre's_charge": 1.91, "centre's_neighbours": [{"atoms": "Si2–O21", "group": "O(Si), which leaves", "length_ang": 1.704, "bond_order": 0.58, "charge": -1.02, "hydrogen_bonds_accepted": 0}, {"atoms": "Si2–O1", "group": "OH", "length_ang": 1.66, "bond_order": 0.74, "charge": -0.91, "hydrogen_bonds_accepted": 0, "angle_from_the_leaving_atom": 92}, {"atoms": "Si2–O3", "group": "O(Si)", "length_ang": 1.657, "bond_order": 0.66, "charge": -1.01, "hydrogen_bonds_accepted": 0, "angle_from_the_leaving_atom": 96}, {"atoms": "Si2–O20", "group": "O(Si)", "length_ang": 1.658, "bond_order": 0.66, "charge": -1.01, "hydrogen_bonds_accepted": 0, "angle_from_the_leaving_atom": 96}, {"atoms": "Si2–F22", "group": "F", "length_ang": 1.904, "bond_order": 0.35, "charge": -0.6, "hydrogen_bonds_accepted": 2, "angle_from_the_leaving_atom": 177}], "other_changing_bonds": [{"atoms": "O23–H35", "length_ang": 1.288, "bond_order": 0.35}, {"atoms": "O25–H35", "length_ang": 1.142, "bond_order": 0.49}]}, {"point": "intermediate 1", "what": "an adduct", "molecules": "Si₈H₈O₁₃F⁻ + H₃O⁺ + 2 H₂O", "free_energy_at_25_C_kJ_per_mol": {"ωB97M-V": 57.9, "PBE0-D3(BJ)": 59.4, "r²SCAN-D4": 51.3, "LC-ωPBE-D3(BJ)": 57.0, "ωB97M-V in C-PCM": 68.0}, "energy_without_thermal_terms_by_ωB97M-V_kJ_per_mol": -9.6, "centre": "Si2", "centre's_charge": 1.92, "centre's_neighbours": [{"atoms": "Si2–O21", "group": "O(Si), which leaves", "length_ang": 1.73, "bond_order": 0.55, "charge": -1.02, "hydrogen_bonds_accepted": 0}, {"atoms": "Si2–O1", "group": "OH", "length_ang": 1.697, "bond_order": 0.65, "charge": -0.82, "hydrogen_bonds_accepted": 1, "angle_from_the_leaving_atom": 88}, {"atoms": "Si2–O3", "group": "O(Si)", "length_ang": 1.686, "bond_order": 0.62, "charge": -1.0, "hydrogen_bonds_accepted": 1, "angle_from_the_leaving_atom": 92}, {"atoms": "Si2–O20", "group": "O(Si)", "length_ang": 1.663, "bond_order": 0.66, "charge": -1.0, "hydrogen_bonds_accepted": 0, "angle_from_the_leaving_atom": 94}, {"atoms": "Si2–F22", "group": "F", "length_ang": 1.727, "bond_order": 0.49, "charge": -0.66, "hydrogen_bonds_accepted": 0, "angle_from_the_leaving_atom": 175}]}, {"point": "saddle 2", "what": "Between the two ends of its descents, Si2–O21 breaks, H38 moves from O24 to O25 and H40 moves from O25 to O21.", "unstable_mode_per_cm": "651i", "that_mode_mostly_changes": ["O21–H40", "O25–H40"], "free_energy_at_25_C_kJ_per_mol": {"ωB97M-V": 62.2, "PBE0-D3(BJ)": 64.3, "r²SCAN-D4": 54.8, "LC-ωPBE-D3(BJ)": 62.9, "ωB97M-V in C-PCM": 67.7}, "energy_without_thermal_terms_by_ωB97M-V_kJ_per_mol": 5.1, "centre": "Si2", "centre's_charge": 1.93, "centre's_neighbours": [{"atoms": "Si2–O21", "group": "O(Si), which leaves", "length_ang": 1.97, "bond_order": 0.36, "charge": -0.92, "hydrogen_bonds_accepted": 1}, {"atoms": "Si2–O1", "group": "OH", "length_ang": 1.66, "bond_order": 0.72, "charge": -0.87, "hydrogen_bonds_accepted": 1, "angle_from_the_leaving_atom": 86}, {"atoms": "Si2–O3", "group": "O(Si)", "length_ang": 1.647, "bond_order": 0.67, "charge": -1.01, "hydrogen_bonds_accepted": 0, "angle_from_the_leaving_atom": 87}, {"atoms": "Si2–O20", "group": "O(Si)", "length_ang": 1.639, "bond_order": 0.68, "charge": -1.01, "hydrogen_bonds_accepted": 0, "angle_from_the_leaving_atom": 88}, {"atoms": "Si2–F22", "group": "F", "length_ang": 1.682, "bond_order": 0.53, "charge": -0.63, "hydrogen_bonds_accepted": 0, "angle_from_the_leaving_atom": 177}], "other_changing_bonds": [{"atoms": "O21–H40", "length_ang": 1.218, "bond_order": 0.41}, {"atoms": "O24–H38", "length_ang": 1.554, "bond_order": 0.18}, {"atoms": "O25–H38", "length_ang": 1.023, "bond_order": 0.66}, {"atoms": "O25–H40", "length_ang": 1.206, "bond_order": 0.42}]}, {"point": "the products' complex", "molecules": "Si₈H₉O₁₃F + 3 H₂O", "free_energy_at_25_C_kJ_per_mol": {"ωB97M-V": 10.2, "PBE0-D3(BJ)": 8.0, "r²SCAN-D4": 3.6, "LC-ωPBE-D3(BJ)": 14.0, "ωB97M-V in C-PCM": 10.3}, "energy_without_thermal_terms_by_ωB97M-V_kJ_per_mol": -44.2, "centre": "Si2", "centre's_charge": 2.01, "centre's_neighbours": [{"atoms": "Si2–O21", "group": "OH(Si), which leaves", "length_ang": 3.921, "bond_order": 0, "charge": -0.9, "hydrogen_bonds_accepted": 1}, {"atoms": "Si2–O1", "group": "OH", "length_ang": 1.607, "bond_order": 0.81, "charge": -0.91, "hydrogen_bonds_accepted": 1}, {"atoms": "Si2–O3", "group": "O(Si)", "length_ang": 1.615, "bond_order": 0.73, "charge": -1.01, "hydrogen_bonds_accepted": 0}, {"atoms": "Si2–O20", "group": "O(Si)", "length_ang": 1.615, "bond_order": 0.73, "charge": -1.01, "hydrogen_bonds_accepted": 0}, {"atoms": "Si2–F22", "group": "F", "length_ang": 1.61, "bond_order": 0.63, "charge": -0.58, "hydrogen_bonds_accepted": 0}]}], "barrier": {"at_25_C_kJ_per_mol": {"ωB97M-V": 62.2, "PBE0-D3(BJ)": 64.3, "r²SCAN-D4": 54.8, "LC-ωPBE-D3(BJ)": 62.9, "ωB97M-V in C-PCM": 76.7}, "range_over_the_methods_kJ_per_mol": 21.9, "that_range_as_percent_of_ωB97M-V's_barrier": 35, "by_ωB97M-V_it_runs": "from the separate reactants to saddle 2", "its_parts_by_ωB97M-V_kJ_per_mol": {"energy_in_a_vacuum": 25.1, "the_continuum": -20.0, "zero_point_energy": 2.0, "thermal_enthalpy": -0.8, "minus_T_times_entropy": 55.9}, "the_same_rise_by_the_structures'_B3LYP-D4_kJ_per_mol": 68.0}, "rates": [{"celsius": 25, "barrier_by_ωB97M-V_kJ_per_mol": 62.2, "log10_of_the_rate_per_second_with_1_mol_per_L_of_etchant": {"ωB97M-V": 1.9, "PBE0-D3(BJ)": 1.5, "r²SCAN-D4": 3.2, "LC-ωPBE-D3(BJ)": 1.8, "ωB97M-V in C-PCM": -0.6}, "log10_of_the_dilute_rate_constant_from_the_separate_reactants_by_ωB97M-V_L_per_mol_s": 1.9}, {"celsius": 80, "barrier_by_ωB97M-V_kJ_per_mol": 73.0, "log10_of_the_rate_per_second_with_1_mol_per_L_of_etchant": {"ωB97M-V": 2.1, "PBE0-D3(BJ)": 1.8, "r²SCAN-D4": 3.2, "LC-ωPBE-D3(BJ)": 2.0, "ωB97M-V in C-PCM": -0.1}}], "net_reaction": {"about": "That bond's reaction with the neutral reagent, between separate molecules in the continuum with no explicit water, each at 1 mol/L but for water, which is pure. Against eight measured equilibria, ωB97M-V's net reactions are 28 kJ/mol (109%) too favourable for the four in which HF replaces a borate's OH, and 6 (47%) off on average for the rest. Against the NBS tables (Wagman et al., J. Phys. Chem. Ref. Data 11, Suppl. 2, 1982), ωB97M-V in SMD hydrates a lone HF 14 kJ/mol (43%) too weakly, and a water 4 kJ/mol (16%) too strongly, which by itself makes the side with HF too high.", "smiles": "F + O[Si]12O[SiH]3O[SiH]4O[SiH]5O[SiH](O3)O[SiH](O[SiH](O5)O[SiH](O4)O1)O2 >> O[SiH]1O[SiH]2O[SiH]3O[SiH](O1)O[SiH]1O[SiH](O3)O[SiH](O2)O[Si](O)(F)O1", "free_energy_at_25_C_kJ_per_mol": {"ωB97M-V": -8.3, "PBE0-D3(BJ)": -9.8, "r²SCAN-D4": -15.9, "LC-ωPBE-D3(BJ)": -4.6, "ωB97M-V in C-PCM": -6.9}, "energy_without_thermal_terms_by_ωB97M-V_kJ_per_mol": -45.8}, "other_saddles_or_held_points": {"about": "These are the structures' own B3LYP-D4 energies, with no thermal terms, above the reactants' complex. None is on the paths above.", "list": [{"between": ["the products' complex", "an adduct"], "is_a_saddle": true, "energy_kJ_per_mol": 68.4, "changing_bonds_ang": ["Si–O 1.93", "O–H 1.22", "O–H 1.20"]}, {"between": ["the reactants' complex", "an adduct"], "is_a_saddle": true, "energy_kJ_per_mol": 78.4, "changing_bonds_ang": ["O–H 1.55", "Si–F 2.07", "F–H 1.38", "O–H 1.03", "O–H 1.06"]}]}, "starts_in_the_search": 11535, "series": ["SiOH with three bridges to a siloxane cage, in which what changes is the cage", "Si(OH)–O at a corner of the cube Si₈O₁₂, whose other corners bear H with each etchant"], "structures_ang": {"the separate cluster": ["O -2.585 -3.057 -1.117", "Si -1.547 -1.897 -0.668", "O -1.271 -1.941 0.934", "Si -0.601 -1.269 2.260", "O 1.021 -1.266 2.093", "Si 2.337 -0.847 1.224", "O 2.424 0.780 1.140", "Si 1.728 2.200 0.742", "O 0.303 2.332 1.523", "Si -1.209 1.779 1.781", "O -1.126 0.269 2.392", "O -2.009 1.737 0.360", "Si -2.156 1.140 -1.150", "O -0.839 1.555 -2.018", "Si 0.783 1.553 -2.188", "O 1.457 2.229 -0.866", "O 1.303 0.013 -2.320", "Si 1.389 -1.495 -1.704", "O 2.191 -1.449 -0.285", "O -0.125 -2.044 -1.441", "O -2.243 -0.487 -1.066", "H -2.368 -3.989 -0.963", "H -0.978 -2.028 3.448", "H 3.540 -1.378 1.857", "H 2.606 3.305 1.117", "H -1.906 2.657 2.717", "H -3.359 1.670 -1.784", "H 1.159 2.307 -3.380", "H 2.081 -2.377 -2.639"], "the reactants' complex": ["O -1.980 2.021 -1.211", "Si -0.773 1.325 -0.386", "O -1.333 0.078 0.491", "Si -1.076 -1.201 1.467", "O -0.069 -2.242 0.716", "Si 1.384 -2.525 0.031", "O 2.557 -2.221 1.121", "Si 3.319 -1.202 2.140", "O 2.251 -0.652 3.242", "Si 0.852 0.124 3.562", "O -0.374 -0.677 2.844", "O 0.934 1.636 2.956", "Si 1.137 2.649 1.695", "O 2.573 2.339 0.988", "Si 3.620 1.309 0.280", "O 3.904 0.061 1.291", "O 2.958 0.735 -1.096", "Si 1.697 -0.006 -1.819", "O 1.570 -1.530 -1.248", "O 0.330 0.803 -1.457", "O -0.055 2.392 0.611", "F -4.392 1.235 -0.558", "O -2.113 0.816 -3.779", "O -2.247 -1.612 -2.521", "O -4.184 -1.122 -0.797", "H -4.320 0.182 -0.671", "H -2.338 -1.864 1.777", "H 1.461 -3.915 -0.410", "H 4.413 -1.897 2.812", "H 0.633 0.177 5.004", "H 1.096 4.033 2.156", "H 4.871 1.999 -0.022", "H 1.898 -0.032 -3.264", "H -2.914 1.812 -0.948", "H -1.308 0.989 -4.290", "H -3.440 -1.328 -1.445", "H -2.116 -0.764 -3.016", "H -2.033 1.381 -2.982", "H -4.990 -1.510 -1.174", "H -1.400 -1.795 -2.088"], "saddle 1": ["O 2.281 2.277 -1.858", "Si 1.314 1.246 -0.988", "O 1.885 0.484 0.367", "Si 1.851 -0.754 1.397", "O 0.332 -0.971 1.964", "Si -1.269 -1.095 1.717", "O -1.591 -2.541 1.029", "Si -1.183 -3.670 -0.075", "O 0.432 -3.884 -0.053", "Si 1.919 -3.306 -0.413", "O 2.311 -2.143 0.659", "O 1.904 -2.684 -1.916", "Si 1.415 -1.413 -2.840", "O -0.169 -1.665 -3.206", "Si -1.663 -1.906 -2.611", "O -1.636 -3.155 -1.555", "O -2.163 -0.569 -1.824", "Si -1.780 0.663 -0.821", "O -1.766 0.098 0.720", "O -0.331 1.262 -1.191", "O 1.623 -0.039 -2.063", "F 1.052 2.739 0.164", "O -1.754 2.845 2.482", "O 0.773 2.179 2.846", "O -1.151 3.964 0.416", "H 2.337 3.166 -1.480", "H 2.759 -0.512 2.517", "H -1.981 -0.989 2.989", "H -1.855 -4.930 0.235", "H 2.891 -4.395 -0.334", "H 2.172 -1.453 -4.095", "H -2.589 -2.216 -3.699", "H -2.815 1.689 -0.934", "H -2.260 2.045 2.259", "H -1.498 3.477 1.389", "H -0.836 2.529 2.749", "H 1.035 2.327 1.911", "H 1.266 2.837 3.358", "H -1.012 4.916 0.561", "H -0.249 3.546 0.224"], "intermediate 1": ["O -2.553 1.986 -0.189", "Si -0.969 1.551 -0.614", "O 0.275 1.679 0.517", "Si 1.890 1.678 0.649", "O 2.577 1.608 -0.830", "Si 3.060 0.713 -2.105", "O 3.532 -0.758 -1.576", "Si 3.125 -2.231 -1.005", "O 2.719 -2.100 0.569", "Si 1.923 -1.223 1.696", "O 2.326 0.350 1.503", "O 0.321 -1.408 1.498", "Si -0.966 -1.487 0.477", "O -0.555 -2.525 -0.734", "Si 0.242 -2.677 -2.144", "O 1.846 -2.795 -1.844", "O -0.029 -1.367 -3.075", "Si 0.204 0.242 -3.271", "O 1.813 0.536 -3.136", "O -0.592 1.094 -2.168", "O -1.354 -0.059 -0.113", "F -0.718 3.202 -1.054", "O -0.728 1.395 3.165", "O -3.064 0.100 3.262", "O -4.201 0.635 1.111", "H -4.409 -0.181 0.625", "H 2.373 2.867 1.352", "H 4.175 1.371 -2.782", "H 4.254 -3.147 -1.151", "H 2.322 -1.672 3.028", "H -2.080 -2.092 1.214", "H -0.205 -3.879 -2.846", "H -0.233 0.607 -4.619", "H -2.776 2.919 -0.323", "H -0.825 2.293 3.518", "H -0.432 1.517 2.239", "H -2.873 -0.847 3.355", "H -2.176 0.558 3.239", "H -3.725 0.364 2.024", "H -3.511 1.186 0.538"], "saddle 2": ["O -1.226 0.392 -2.888", "Si -0.121 -0.122 -1.761", "O -0.562 -1.260 -0.654", "Si -0.267 -2.007 0.745", "O 1.336 -2.304 0.877", "Si 2.885 -1.808 0.845", "O 3.160 -0.829 2.123", "Si 2.674 0.409 3.066", "O 1.109 0.189 3.469", "Si -0.436 0.235 2.937", "O -0.722 -1.068 2.003", "O -0.643 1.591 2.056", "Si -0.450 2.300 0.592", "O 1.099 2.773 0.446", "Si 2.678 2.585 0.806", "O 2.817 1.805 2.233", "O 3.378 1.681 -0.363", "Si 2.905 0.435 -1.319", "O 3.164 -0.972 -0.529", "O 1.319 0.635 -1.566", "O -0.912 1.221 -0.558", "F 0.478 -1.261 -2.845", "O -3.012 -1.656 -3.511", "O -3.799 -1.761 -0.915", "O -3.226 0.631 -0.146", "H -1.762 1.158 -2.634", "H -1.004 -3.268 0.810", "H 3.779 -2.961 0.907", "H 3.493 0.466 4.274", "H -1.345 0.237 4.080", "H -1.317 3.480 0.529", "H 3.337 3.886 0.890", "H 3.686 0.444 -2.554", "H -2.352 -0.932 -3.411", "H -3.548 -1.807 -1.876", "H -2.499 -2.422 -3.812", "H -4.750 -1.945 -0.886", "H -3.468 -0.317 -0.447", "H -3.803 1.238 -0.638", "H -2.075 0.909 -0.376"], "the products' complex": ["O -1.385 -0.077 -2.977", "Si -1.337 -1.137 -1.771", "O 0.158 -1.733 -1.636", "Si 1.178 -2.731 -0.836", "O 0.393 -3.330 0.462", "Si -0.280 -3.088 1.928", "O 0.848 -2.486 2.940", "Si 1.774 -1.192 3.307", "O 2.846 -0.947 2.105", "Si 3.194 -0.717 0.529", "O 2.473 -1.878 -0.358", "O 2.635 0.735 0.062", "Si 1.735 2.086 0.227", "O 0.932 2.064 1.647", "Si -0.033 1.304 2.713", "O 0.813 0.118 3.449", "O -1.303 0.648 1.928", "Si -2.091 -0.593 1.236", "O -1.493 -2.008 1.780", "O -1.865 -0.512 -0.378", "O 0.615 2.164 -0.950", "F -2.303 -2.378 -2.111", "O 1.001 1.269 -3.390", "O -1.950 3.086 -0.632", "O -2.995 1.932 -2.844", "H -2.054 0.691 -2.949", "H 1.602 -3.823 -1.708", "H -0.795 -4.349 2.452", "H 2.478 -1.433 4.564", "H 4.640 -0.790 0.330", "H 2.631 3.248 0.225", "H -0.508 2.258 3.713", "H -3.517 -0.505 1.543", "H 0.162 0.758 -3.430", "H -3.918 1.673 -2.696", "H 0.927 1.944 -4.081", "H -2.288 2.725 0.201", "H -1.024 2.752 -0.698", "H -2.703 2.379 -2.004", "H 0.810 1.873 -1.892"]}, "run_times": ["search by a learned potential (OrbMol-v2) plus a model of solvation (40 atoms): 922 s on 32 vCPUs (Intel Xeon).", "convergence of saddles, with the descents to their ends, by B3LYP-D4 in C-PCM water, in PySCF, 4 runs (40 atoms): 2,521 to 14,678 s each on 32 vCPUs (AMD EPYC, Intel Xeon).", "relaxation of the lowest candidates by B3LYP-D4 in C-PCM water, in PySCF, 5 runs (29 to 40 atoms): 501 to 2,447 s each on 32 vCPUs (AMD EPYC, Intel Xeon).", "vibrations by B3LYP-D4 in C-PCM water, in PySCF, 19 runs (29 to 40 atoms): 735 to 2,537 s each on 32 vCPUs (AMD EPYC, Intel Xeon).", "def2-TZVPD single points in PySCF, in four functionals in SMD water, and in ωB97M-V also in C-PCM and a vacuum, 8 runs (40 atoms): 998 to 2,296 s each on 32 vCPUs (AMD EPYC, Intel Xeon).", "search by a learned potential (OrbMol-v2) plus a model of solvation, 4 runs (11 to 31 atoms): 125 to 826 s each on 16 vCPUs (AMD EPYC).", "relaxation of the lowest candidates by B3LYP-D4 in C-PCM water, in PySCF, 6 runs (2 to 11 atoms): 12 to 117 s each on 4 vCPUs (AMD EPYC, Intel Xeon).", "vibrations by B3LYP-D4 in C-PCM water, in PySCF, 3 runs (2 to 11 atoms): 7 to 113 s each on 4 vCPUs (AMD EPYC, Intel Xeon).", "def2-TZVPD single points in PySCF, in four functionals in SMD water, and in ωB97M-V also in C-PCM and a vacuum, 3 runs (2 to 11 atoms): 11 to 86 s each on 4 vCPUs (AMD EPYC, Intel Xeon).", "search by a learned potential (OrbMol-v2) plus a model of solvation (2 atoms): 11 s on 4 vCPUs (AMD EPYC).", "def2-TZVPD single points in PySCF, in four functionals in SMD water, and in ωB97M-V also in C-PCM and a vacuum, 2 runs (29 to 31 atoms): 742 to 876 s each on 16 vCPUs (AMD EPYC, Intel Xeon)."]}